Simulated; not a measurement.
{"property": "capture of carriers at a defect's level", "host": "α-quartz SiO₂", "formula": "SiO2", "space_group": "P3_221", "defect": "an interstitial Ag", "symbol": "Ag_i", "level": "(+2/+1)", "series": ["Capture at the levels of Ag_i in α-quartz SiO₂", "Capture at the (+2/+1) level of Ag_i in α-quartz SiO₂, alone and with a neighbouring defect", "Capture at the (+2/+1) level of interstitials in α-quartz SiO₂", "Capture at the (+2/+1) level of interstitial Ag, in several hosts"], "method": "Every value is calculated by DFT, and not measured, in our plane-wave PAW DFT code. Each is under its method's name: the screened hybrid HSE06; DD-r²SCAN, which is r²SCAN with a share of 1/ε∞ = 0.417 of unscreened exact exchange; the middle-range hybrid HISS; or plain r²SCAN, whose gap is too narrow. The cell has 144 sites, on r²SCAN's lattice, with one mean-value k-point and smooth cutoffs centred on 510 eV (HSE06 and HISS) and 540 eV (DD-r²SCAN and r²SCAN). Each charge's start came from a search of many sites, shapes and spins in r²SCAN and HSE06. HSE06 relaxed those starts. To find two states that a downhill path joins, one charge's structure is then given the other charge and relaxed. Each method relaxed both states at those spins, and followed each along the line through the minima, with closed shells kept unpolarised. Lower electronic states were searched for at both minima's structures, and not at the other points. The points take a looser SCF tolerance than the default, which moved a test's energy by under 0.2 meV. Where the carrier leaves its orbital on the defect, the difference of the two curves is extended as a straight line. Levels have Kumagai and Oba's correction (Phys. Rev. B 89, 195205), and count from that method's own band edges. The ions beyond the cell are added, as a second vibration that a point charge displaces, to the relaxation energies, Huang–Rhys factors, light, barriers and cross-sections. Cross-sections follow Alkauskas, Yan and Van de Walle (Phys. Rev. B 90, 075202), on each method's anharmonic curves. All take HSE06's electron–phonon coupling with the bands within 26 meV of the edge, uncorrected for the cell's charge, and a point charge's Sommerfeld factor at HSE06's harmonic mean mass. That analysis is by our own code. There is no spin–orbit coupling, dispersion term, vibrational entropy or narrowing of the gap by vibrations.", "lab_check": {"result": "This kind missed most of the marks that were set before it was compared with measurements. Only its levels passed. The figures are HSE06's, mostly for Si, Ge and GaN, and no gate oxide or silicon nitride was checked.", "levels": "Passed in HSE06 and DD-r²SCAN, and missed in the other two. 55 of 57 were found, and missed by 0.13 eV on average (10% of the gap), and by up to 0.67. DD-r²SCAN's missed by 0.13, HISS's by 0.18 and r²SCAN's by 0.28. Differences within a host missed by 0.14 eV, which is 90% of their mean size, though those over 0.2 eV had the right sign in 93% of pairs. The only three in oxides (Ga₂O₃ and ZnO) were all about 0.4 eV too shallow (34 to 71% of their depth). HSE06's gaps of GaN and AlN are 8% too narrow, and the other hybrids' 5 to 16% too wide. Oxides' gaps may be further off.", "relaxation_energies": "Missed. 20 were too large by 0.17 eV on average (53% of the measured mean), as an offset and not a factor, and the other hybrids' were larger still. In GaN about 0.07 eV of that comes from how the measured ones are defined. Changes within a host were good to 28%, and those over 0.1 eV had the right sign in 96% of pairs. Ten phonon energies were 37% too low, largely as they leave out the ions beyond the cell.", "light": "Missed. All 16 energies were too low, by 0.45 eV on average (17%; DD-r²SCAN's missed by 12% and HISS's by 11%) and by up to 1.3 in ZnO, though changes over 0.2 eV within a host all had the right sign. Ten widths in GaN were within 11% on average, but their order was unreliable.", "cross_sections": "Missed badly. 30 of 44 got a value. The 16 that release under three times their relaxation energy were off by a median factor of 10, and by up to 10⁵. The other 14 were off by a median factor of about 6,000, and by up to 10¹⁰ or more, nearly all too low, as were all 7 at attractive centres.", "barriers": "Missed. The cross-sections' own had a value for only 11, which missed by 0.02 eV on average, or as much as their size. Of the 16 classical barriers on the curves, 8 were under 0.1 eV, and the rest were 0.12 to 2.3 eV. So a high barrier or a small cross-section here doesn't show that the real capture is slow."}, "known_error": "A random sample, of 69 levels of 25 defects, was repeated in HSE06 in a cell about twice as large, at one k-point. In gaps over 2 eV the levels moved by 0.3% of the gap on average, the relaxation energies by 1.5% of their mean and the barriers by 5% of theirs. In narrower gaps those were 1.3%, 7% and 27%, the last mostly in a few cases. Cross-sections typically moved under twofold, but at worst by over 10⁵ (in Ge). By the later, fuller set of those repeats, about one in nine distances between the minima, and one in seven Huang–Rhys factors, moved by 10% or more. Searching 26 crossings in all coordinates changed their barriers by about 20% of their mean, and lowered 5 by over 0.1 eV. In a small cell, VASP's HSE06 repeated 172 sums of the two relaxation energies to 0.3% of their mean in the wider gaps, and to 0.5% in the narrower. In one more it ended in another electronic state, and was 55% higher. A barrier that rests on an extended curve is rough. Searching 47 defects again, with three times the random moves, found a state that was over 0.1 eV lower at 5 of their 154 stable charges (3%), all in oxides.", "definitions": "Q is the mass-weighted distance along the straight line from the higher charge's minimum (x = 0) to the lower's (x = 1). A charge's relaxation energy is its energy at the other's structure above its own minimum. Its phonon energy is from the cell's curvature along Q about that minimum, and its Huang–Rhys factor counts the phonons in its relaxation. A barrier on the curves is the least classical energy at which the two states meet, with the carrier at its band's edge. Tunnelling or a crossing off the line can make a real activation energy far lower, and a repulsive centre's field adds to it. Marcus's is (released − λ)²/4λ, for the mean relaxation energy λ, where the two are within twofold. A capture is inverted if it releases more than the final charge's relaxation energy. Light's energies are vertical ones, between the level and that band's edge. They're given where they lie in the gap and both charges keep the carrier on the defect, and don't show that it glows. A width is at half height, for a Gaussian. It takes one vibration along the line for all those in the cell, and so is narrower than they would give wherever soft and stiff ones both take part. A cross-section is for direct capture by many phonons alone, into one final structure, and is the coefficient over √(3kT/m), with the density-of-states mass. It leaves out capture through excited or hydrogen-like states, other vibrations, Auger capture and light, so a real one can be far larger. The carrier is taken to be in its band, though many oxides trap holes by themselves. A host's atom between the sites, with an empty site beside it, has sometimes just swung aside by about 1 Å, with its bonds whole. A small v is a vacancy.", "notes_with_values_in_HSE06_unless_they_name_another_method": ["Some of these results are doubtful; see the notes after them."], "band_gap_eV": {"HSE06": 7.82, "DD-r²SCAN": 10.58, "HISS": 8.97, "r²SCAN": 6.61}, "level_above_valence_band_eV": {"HSE06": 0.19, "DD-r²SCAN": 1.58, "HISS": 0.69, "r²SCAN": -0.39}, "distance_between_the_minima_u½Å": {"HSE06": 2.7, "DD-r²SCAN": 2.81, "HISS": 2.66, "r²SCAN": 2.72}, "longest_move_of_an_atom_Å": {"HSE06": 0.19, "DD-r²SCAN": 0.2, "HISS": 0.19, "r²SCAN": 0.18}, "part_of_each_relaxation_energy_from_ions_beyond_the_cell_eV": 0.33, "states": [{"charge": 2, "net_spin_μB": 1, "structure_in_HSE06": "One Ag lies between the sites, with 6 O at 2.06 to 2.50 Å.", "relaxation_is_a_rough_one_from_an_extended_curve_in": "r²SCAN", "relaxation_energy_eV": {"HSE06": 1.05, "DD-r²SCAN": 1.31, "HISS": 1.25, "r²SCAN": 0.79}, "phonon_energy_meV": {"HSE06": 32, "DD-r²SCAN": 35, "HISS": 36, "r²SCAN": 25}, "Huang_Rhys_factor": {"HSE06": 25.0, "DD-r²SCAN": 31.0, "HISS": 28.0, "r²SCAN": 21.0}}, {"charge": 1, "net_spin_μB": 0, "structure_in_HSE06": "One Ag lies between the sites, with 6 O at 2.22 to 2.61 Å.", "relaxation_energy_eV": {"HSE06": 1.16, "DD-r²SCAN": 1.33, "HISS": 1.29, "r²SCAN": 0.96}, "phonon_energy_meV": {"HSE06": 30, "DD-r²SCAN": 31, "HISS": 32, "r²SCAN": 26}, "Huang_Rhys_factor": {"HSE06": 31.0, "DD-r²SCAN": 35.0, "HISS": 33.0, "r²SCAN": 27.0}}], "electron_capture": {"reaction": "Ag_i(+2) + e⁻ → Ag_i(+1)", "centre": "attractive", "energy_released_eV": {"HSE06": 7.64, "DD-r²SCAN": 9.0, "HISS": 8.28, "r²SCAN": 7.0}, "barrier_on_the_curves_eV": {"HSE06": "over 2.5", "DD-r²SCAN": "over 2.5", "HISS": "over 2.5", "r²SCAN": "over 2.5"}, "Marcus's_barrier_eV": {"HSE06": "over 2.5", "DD-r²SCAN": "over 2.5", "HISS": "over 2.5", "r²SCAN": "over 2.5"}, "emitted_light_eV": {"HSE06": 6.47, "DD-r²SCAN": 7.67, "HISS": 6.99, "r²SCAN": 6.04}, "its_width_at_0_K_eV": {"HSE06": 0.62, "DD-r²SCAN": 0.65, "HISS": 0.65, "r²SCAN": 0.58}, "absorbed_light_that_frees_the_carrier_eV": {"DD-r²SCAN": 10.31}, "doubts_on_the_cross_section": "In HSE06 the capture releases over three times its relaxation energy, where one vibration gives far too little, and other routes usually take over. An attractive centre often captures much faster through its hydrogen-like states.", "direct_multiphonon_cross_section_at_300_K_cm²": {"HSE06": "under 1e-24", "DD-r²SCAN": "under 1e-24", "HISS": "under 1e-24", "r²SCAN": "under 1e-24"}, "in_HSE06": {"coupling_eV_per_u½Å": 0.047, "coupling_taken_at": "Ag_i(+1)", "Sommerfeld_factor_at_300_K": 51.0}}, "hole_capture": {"reaction": "Ag_i(+1) + h⁺ → Ag_i(+2)", "centre": "repulsive", "energy_released_eV": {"HSE06": 0.19, "DD-r²SCAN": 1.58, "HISS": 0.69, "r²SCAN": -0.39}, "barrier_on_the_curves_eV": {"DD-r²SCAN": 0.01, "HISS": 0.07}, "Marcus's_barrier_eV": {"HSE06": 0.19, "DD-r²SCAN": 0.01, "HISS": 0.07, "r²SCAN": 0.46}, "emitted_light_eV": {"DD-r²SCAN": 0.27}, "absorbed_light_that_frees_the_carrier_eV": {"HSE06": 1.35, "DD-r²SCAN": 2.91, "HISS": 1.99, "r²SCAN": 0.57}, "doubts_on_the_cross_section": "The coupling along the line is very weak, as it is where symmetry forbids it, so other vibrations, or a band just past the edge, may carry the capture. A point charge overstates the repulsion of so heavy or weakly screened a carrier.", "direct_multiphonon_cross_section_at_300_K_cm²": {"HSE06": "under 1e-24", "DD-r²SCAN": "under 1e-24", "HISS": "under 1e-24", "r²SCAN": "under 1e-24"}, "in_HSE06": {"coupling_eV_per_u½Å": 0.0001, "coupling_taken_at": "Ag_i(+2)", "Sommerfeld_factor_at_300_K": 4.2e-10}}, "agreement_between_methods": {"the_level_lies": {"in the gap's lower half": "HSE06, DD-r²SCAN and HISS", "outside the gap": "r²SCAN"}, "the_lower_barrier_on_the_curves_is": {"the hole's": "HSE06, DD-r²SCAN, HISS and r²SCAN"}, "the_electron's_capture_is": {"inverted": "HSE06, DD-r²SCAN, HISS and r²SCAN"}, "the_hole's_capture_is": {"not inverted": "HSE06, HISS and r²SCAN", "inverted": "DD-r²SCAN"}, "range_of_λ_among_the_hybrids_as_percent_of_its_mean": 17}, "atoms_in_HSE06": {"orbital_that_takes_the_carrier": "By Löwdin's projections at x = 0.5 and one k-point, which can make like atoms differ, it has 50% on Ag1 (mostly d), 12% on O1 (mostly p), 12% on O2 (mostly p), 5% on O3 (mostly p) and 5% on O4 (mostly p), and 1% on the half of the atoms that is furthest from the defect.", "bonds_and_near_distances_that_change_most_Å_from_+2_to_+1": ["O1–Ag1 2.059 → 2.222", "O2–Ag1 2.059 → 2.222", "O4–Ag1 2.411 → 2.534", "O3–Ag1 2.410 → 2.532", "O5–Ag1 2.500 → 2.612", "O6–Ag1 2.500 → 2.611"], "columns": "atom | place at x = 0, in Å from the defect's middle | move to x = 1, in Å | moments at x = 0 and 1, in μB | Bader charges likewise", "nearest_atoms": ["Ag1 | 0.00 0.00 0.00 | -0.06 0.10 0.00 | 0.54 0.00 | 1.14 0.71", "O1 | 1.76 1.03 -0.25 | 0.14 0.08 0.03 | 0.12 0.00 | -1.52 -1.64", "O2 | -1.78 -1.01 0.25 | -0.14 -0.09 -0.03 | 0.12 0.00 | -1.52 -1.64", "O3 | 0.38 1.54 1.81 | 0.09 0.13 0.10 | 0.05 0.00 | -1.61 -1.66", "O4 | -1.53 0.44 -1.81 | -0.15 -0.01 -0.10 | 0.05 0.00 | -1.62 -1.66", "O5 | 1.59 -1.20 -1.50 | 0.06 0.00 0.01 | 0.02 0.00 | -1.64 -1.67", "O6 | 0.24 -1.98 1.50 | -0.03 -0.05 -0.01 | 0.02 0.00 | -1.64 -1.67"]}, "curves_in_HSE06": {"columns": "x | Q in u½Å | the cell's energy in eV above its own minimum, of Ag_i(+2) | of Ag_i(+1). Brackets mark a point that the curve leaves out, as one charge's electrons are changing their state there or before it, and a dash one that wasn't obtained.", "points": ["-1.54 | -4.15 | 2.621 | 6.231", "-1.16 | -3.14 | 1.420 | 4.357", "-0.79 | -2.13 | 0.621 | 2.876", "-0.41 | -1.11 | 0.159 | 1.723", "0.00 | 0.00 | 0.000 | 0.831", "0.25 | 0.67 | 0.053 | 0.456", "0.50 | 1.35 | 0.202 | 0.198", "0.75 | 2.02 | 0.431 | 0.048", "1.00 | 2.70 | 0.715 | 0.000", "1.42 | 3.84 | (1.191) | 0.131", "1.91 | 5.15 | – | 0.586", "2.43 | 6.54 | – | 1.387", "2.99 | 8.05 | – | 2.589"]}, "host_crystal": {"primitive_cell_Å": ["4.9192 0.0000 0.0000", "-2.4596 4.2602 0.0000", "0.0000 0.0000 5.4160"], "supercell_matrix": [[-2, 1, 0], [-2, -3, 0], [2, 1, 2]], "nearest_image_Å": 13, "means_over_directions_in_r²SCAN": {"optical_permittivity": 2.4, "static_permittivity": 4.5, "mean_longitudinal_optical_phonon_meV": 124}, "masses_of_one_band_and_valley_in_HSE06": {"electron": {"density_of_states": 0.49, "harmonic_mean": 0.49}, "hole": {"density_of_states": 4.2, "harmonic_mean": 3.0}}}, "notes_on_the_results": {"notes_with_values_in_HSE06_unless_they_name_another_method": ["In r²SCAN the level lies outside the gap, so one of the two charges would give up its carrier to a band.", "A level that involves a strongly relaxed state can depend on the cell. "]}, "run_times": ["HSE06 relaxation and search for lower electronic states in our DFT code, 2 runs (145 atoms): 18 to 25 s each on one H200.", "HSE06 relaxation and search for lower electronic states in our DFT code (145 atoms): 23 s on one H100.", "HSE06 in our DFT code: both charges' relaxations, the points of both curves, and the searches for lower electronic states (145 atoms): 168 s on one H200.", "HSE06 relaxation of the perfect supercell, and band edges in the primitive cell, in our DFT code (144 atoms): 15 s on one H200.", "HSE06 electron–phonon couplings with the band edges in our DFT code (145 atoms): 128 s on one H200.", "DD-r²SCAN in our DFT code: both charges' relaxations, the points of both curves, and the searches for lower electronic states (145 atoms): 189 s on one H200.", "DD-r²SCAN relaxation of the perfect supercell, and band edges in the primitive cell, in our DFT code (144 atoms): 14 s on one H200.", "HISS in our DFT code: both charges' relaxations, the points of both curves, and the searches for lower electronic states (145 atoms): 190 s on one H200.", "HISS relaxation of the perfect supercell, and band edges in the primitive cell, in our DFT code (144 atoms): 24 s on one H200.", "r²SCAN in our DFT code: both charges' relaxations, the points of both curves, and the searches for lower electronic states (145 atoms): 376 s on 32 vCPUs (AMD EPYC).", "r²SCAN relaxation of the perfect supercell, and band edges in the primitive cell, in our DFT code (144 atoms): 10 s on 32 vCPUs (AMD EPYC)."]}